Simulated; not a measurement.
{"formula": "NiPd4Zn5", "space_group": "P4/mmm", "property": "electric field gradients and quadrupole couplings", "method": {"name": "r²SCAN", "program": "our DFT code", "known_error": "In our tests on 74 crystals, 83 quadrupole couplings of various elements lay typically 10% from the measured ones, and within 25% four times in five, though small ones can be far off."}, "notes": ["The gradients are for atoms at rest. Vzz is the tensor's principal value of largest size. A coupling is the size of eQVzz/h, for the isotope's tabulated quadrupole moment Q (Stone, IAEA, INDC(NDS)-0833, 2021). A site's number counts its element's sites in the structure's order."], "caution": "Some of these results are doubtful; see the notes after them.", "values": {"sites": {"Ni": {"Vzz_1e21_V_per_m2": null}, "Pd1": {"Vzz_1e21_V_per_m2": -0.82, "asymmetry": 0.0, "isotope": "105Pd", "quadrupole_coupling_size_MHz": 13.1, "highest_NQR_line_MHz": 3.94}, "Pd2": {"Vzz_1e21_V_per_m2": -0.4, "asymmetry": 0.0, "isotope": "105Pd", "quadrupole_coupling_size_MHz": 6.3, "highest_NQR_line_MHz": 1.89}, "Zn1": {"Vzz_1e21_V_per_m2": 0.81, "asymmetry": 0.0, "Vzz_axis": "along c", "isotope": "67Zn", "quadrupole_coupling_size_MHz": 2.38, "highest_NQR_line_MHz": 0.715}, "Zn2": {"Vzz_1e21_V_per_m2": 0.22, "asymmetry": 0.0, "Vzz_axis": "along c (towards a neighbouring Zn)", "isotope": "67Zn", "quadrupole_coupling_size_MHz": 0.64, "highest_NQR_line_MHz": 0.192}, "Zn3": {"Vzz_1e21_V_per_m2": 0.74, "asymmetry": 0.0, "Vzz_axis": "along c", "isotope": "67Zn", "quadrupole_coupling_size_MHz": 2.19, "highest_NQR_line_MHz": 0.656}}}, "structure": {"cell": {"a": 3.05, "c": 14.474}, "sites": [["Ni", "1a", 0, 0, 0], ["Pd", "2g", 0, 0, 0.1922], ["Pd", "2g", 0, 0, 0.3975], ["Zn", "1d", 0.5, 0.5, 0.5], ["Zn", "2h", 0.5, 0.5, 0.0892], ["Zn", "2h", 0.5, 0.5, 0.2944]], "relaxed_in": "r²SCAN", "starting_structure": "a calculated one from the Alexandria database"}, "ground_state": {"method": "r²SCAN", "program": "our DFT code", "energy_above_hull_meV_per_atom": 17, "magnetic_order": "none"}, "notes_on_the_results": {"notes": ["In 10²¹ V/m², Vzz comes out as −0.04 (asymmetry 0.00) at Ni. That isn't given as a value, since it changes much with the k-points.", "At Zn2, a coarser mesh of k-points changes the gradient by 7%.", "The gradient at Pd1 and Pd2 is what is left of large parts that cancel. In our repeats of gradients over 0.3 × 10²¹ V/m² that passed our other checks, our DFT code's and VASP's sizes differed by over a quarter at 3 of 36 sites of Pd and 12 of 55 of Pt.", "At Pd1 and Pd2, a coarser mesh of k-points may change the gradient by up to a quarter, or by 0.04 × 10²¹ V/m² where it is small."]}, "run_times": {"this_property": ["Our DFT code, r²SCAN single point with electric field gradients (10 atoms, 2,888 k-points): 28 s on 16 vCPUs (AMD EPYC).", "Our DFT code, r²SCAN single point with electric field gradients (10 atoms, 1,350 k-points): 46 s on 4 vCPUs (AMD EPYC).", "Together these used 11 vCPU-minutes."]}}